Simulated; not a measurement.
{"formula": "ScAg5Zn6", "space_group": "Immm", "property": "optical response and colour of a metal", "method": {"name": "r²SCAN", "program": "dft", "known_error": "In our tests on 21 metals, its reflectance near 633 nm missed the measured one by 4 percentage points in the median, but by 19 to 28 in copper, TiN and AuAl₂, and in an earlier test by 38 in VN."}, "notes": ["The spectrum is that of independent particles, without local fields or spin–orbit coupling. The free electrons' damping isn't calculated, but taken as 0.1 eV. The transitions between bands are smeared by 0.1 eV, and their lifetimes, which would smooth peaks and dips, are left out.", "A reflectance is a flat surface's at normal incidence, and the colour is that of its mirror reflection in daylight. They and ε are means over polarisations. The film is free-standing and has that mean ε, and the sunlight is AM1.5G. The sphere is far smaller than the wavelength, and a value for a range is a mean over photon energy.", "r²SCAN puts the filled d bands of Ag too high, so any transitions from them begin too low, in a true metal by some tenths of an eV.", "The lowest plasmon is taken as the first energy at which ε₁ rises through zero with an ε₂ under 2, or under 5 if that zero is sharp. The strongest peak of energy loss can lie far higher. Over 8 eV ε₁ often grazes zero, so the plasmon can be many eV wide, and another zero could have counted. Its energy hasn't been tested against measurement."], "structure": {"cell": {"a": 4.238, "b": 7.571, "c": 11.982}, "sites": [["Sc", "2a", 0, 0, 0], ["Ag", "2d", 0.5, 0, 0.5], ["Ag", "4i", 0, 0, 0.3224], ["Ag", "4j", 0.5, 0, 0.1606], ["Zn", "4h", 0, 0.2337, 0.5], ["Zn", "8l", 0, 0.2641, 0.1682]], "relaxed_in": "r²SCAN", "starting_structure": "a calculated one from the Alexandria database"}, "values": {"unscreened_plasma_energy_of_free_electrons_eV": 5.02, "least_unscreened_plasma_energy_over_polarisations_eV": 4.63, "polarisation_of_plasmon_and_onset": "along a", "lowest_plasmon_eV": 11.1, "interband_onset_eV": null, "reflectance_percent": {"450 nm": 66, "550 nm": 73, "633 nm": 75, "650 nm": 76}, "permittivity_at_633_nm": {"ε1": -21, "ε2": 23}, "interband_ε2": {"0.5 eV": 80, "0.75 eV": 64, "1 eV": 57, "1.25 eV": 53, "1.5 eV": 44, "2 eV": 21, "3 eV": 10, "5 eV": 3.8}, "plasmonic_quality_−ε1/ε2_at_633_nm": 0.93, "colour_CIELAB": {"L*": 88, "a*": 1, "b*": 5, "C*": 5}, "sunlight_absorbed_by_an_opaque_piece_percent": 27, "daylight_through_a_10_nm_film_percent": 21, "width_of_hyperbolic_range_eV": 0.0, "absorption_of_a_small_sphere_in_water_um2_per_um3": {"400 to 700 nm": 14, "700 to 1350 nm": 2.7}, "mean_interband_ε2_from_800_to_2500_nm": 58}, "ground_state": {"method": "r²SCAN", "program": "dft", "energy_above_hull_meV_per_atom": 68, "magnetic_order": "none"}, "notes_on_the_results": {"notes": ["The free electrons' plasma energy is 5.02 eV (5.6 along a, 4.6 along b and 4.7 along c). The plasmon is given for light polarised along a, where the crystal conducts best. With the transitions between bands, the lowest plasmon lies at 11.10 eV, where that polarisation's ε₁ rises through zero and ε₂, with the free electrons' part, is 1.2.", "For light polarised along a, the ε₂ of the transitions between bands is already over 1 at 0.3 eV, the lowest energy that is looked at, so no onset is given. A clear window, in which it stays under 1 just above the plasmon, is looked for only where the plasmon lies under 5 eV.", "At 633 nm, depending on the polarisation, it reflects 75% along a, 79% along b and 72% along c, a contrast of 7 points.", "The absorption of a small sphere of it in water has no strong, clear peak between 0.5 and 5 eV, but rises to 134 μm² per μm³ by 5 eV. The sphere's plasmon needs ε₁ near −3.5 and a small ε₂.", "From 0.86 eV to 1.29 eV, ε₁ is negative for one polarisation and positive for another. But to count as hyperbolic it has to be larger in size than ε₂ in both, and no such range is 0.05 eV wide. Within that stretch it comes nearest at 1.07 eV, where ε is −27 + 51i along a, 13 + 59i along b and −23 + 63i along c."]}, "run_times": {"this_property": ["r²SCAN single point with independent-particle optics (12 atoms, 324 k-points, 162-point k-mesh for the optics, 154 bands, k·p interpolation between the k-points): 76 s on 4 vCPUs (AMD EPYC)."]}}